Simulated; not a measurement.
{"formula": "La2CoNi3", "space_group": "R-3m", "property": "Bader charges", "method": {"name": "r²SCAN, with Bader's analysis of the density", "program": "our DFT code", "known_error": "In our tests on over 100 crystals, our DFT code's and VASP's mean charges of an element differed by 0.01 e in the median, and by about 0.3 e at most, in perchlorates, where our DFT code's match a calculation with all the electrons."}, "notes": ["A Bader charge is not an oxidation state: in a salt it's usually smaller, and in an alloy it also counts how the atoms share the space.", "Our own script averages the atoms' charges, and gives any maximum of the density on a bond between two like atoms of a non-metal or metalloid to those atoms.", "Electrons between the atoms, as in an electride, count as an atom's unless the density has a maximum there.", "The remaining notes are on the crystal's structure and ground state.", "r²SCAN puts the magnetic metals Cr, Fe and Co too low in energy beside many of their compounds, so one that has been made can seem unstable, most of all where that element is among its competing phases.", "r²SCAN can give a metal moments that are too large, or that the real one lacks, and can choose the wrong order."], "caution": "The crystal's structure or ground state is in some doubt; see the notes after the results.", "values": {"mean_charges_e": {"La": 1.1, "Co": -0.45, "Ni": -0.58}, "mean_basin_volumes_Å3": {"La": 19.5, "Ni": 14.8, "Co": 14.7}}, "structure": {"cell": {"a": 5.16, "c": 12.732}, "sites": [["La", "6c", 0, 0, 0.3756], ["Ni", "9d", 0.5, 0, 0.5], ["Co", "3a", 0, 0, 0]], "relaxed_in": "r²SCAN", "starting_structure": "a guess, made by putting other elements into a known structure and scaling its cell"}, "ground_state": {"method": "r²SCAN", "program": "our DFT code", "energy_above_hull_meV_per_atom": 82, "magnetic_order": "antiferromagnetic"}, "notes_on_the_results": {"notes": ["The remaining notes are on the crystal's structure and ground state.", "In its magnetic order, a distortion strains the crystal by up to 1.4% and shifts atoms by up to 0.01 Å, which is averaged out in the structure that is given."]}, "run_times": {"this_property": ["Our DFT code, r²SCAN single point with Bader charges (12 atoms, 512 k-points, spin-polarised): 79 s on 16 vCPUs (AMD EPYC)."]}}